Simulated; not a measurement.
{"material": "P6/mmm TiB₂(10-12) on I4/mmm La₂BiO₂(103)", "family": "joints between two conductors", "design": {"substrate": "La2BiO2", "film": "TiB2", "fit": 1}, "method": "One abrupt interface between two stoichiometric slabs in vacuum, at 0 K, with the film strained to the substrate. Indices are on the axes of each space group's standard setting. Each crystal was relaxed beforehand in r²SCAN+rVV10 in VASP. The learned potential PET-MAD ranked its faces and endings, and with D3 chose the arrangement, and but for magnetic metals and some other magnets set the film's thinning and inner displacements and each slab's far face, which DFT holds as they are. r²SCAN+rVV10 in our DFT code (PAW, 480 eV, dipole correction) relaxed up to 6 Å on each side of the interface, and the same atoms of each slab alone, for up to three pairs of endings. The values are those of the pair with the highest work of separation less the cost of its two cuts, which is the potential's less what the bare slabs gain in DFT.", "check_against_measurements": {"summary": "The works were compared with published values for 30 pairs. The 6 pairs of solid elements, whose values rest on estimated surface energies, were 0.27 J/m² off (root mean square), but the 24 of a metal on a carbide, nitride or boride, mostly measured as liquid drops and then raised by 28% (the median by which the solid metals' calculated surface energies exceed their liquids' measured surface tensions), were 1.3 J/m² too high on average, and their differences hardly beat predicting none (1.15 against 1.26 J/m²). The work functions of 41 faces, nearly all of elements, were 0.31 eV off, and 0.11 eV too low on average. Works between other compounds, and the distance, are unchecked. About a fifth of the library was added after this comparison: most of its magnets, ordered alloys and semimetals, every crystal of over 24 atoms, and those with Pr, Nd or a noble gas.", "properties": {"work of separation": {"bar": "missed, with an error in a change of 1.18 J/m², against a bar of 0.45 and 1.44 for predicting no change", "least_change_taken_as_resolved": "1.45 J/m²"}, "contact potential": {"bar": "missed, with an error in a change of 0.41 eV, against a bar of 0.30 and 0.82 for predicting no change", "least_change_taken_as_resolved": "0.45 eV"}}}, "warnings": ["Nothing tests how far the two crystals would react in time, or whether this interface could be grown. Other faces, endings or oxygen contents can give very different values."], "caution": "Some of these results are doubtful; see the notes after them.", "substrate": {"formula": "La2BiO2", "space_group": "I4/mmm", "lattice_lengths_A": [4.058, 4.058, 14.129], "face": "(103)", "cells_in_the_ending": 1, "outer_planes_before_relaxing": "O, La₂Bi at 0.8 Å, O at 1.5 Å", "on_the_relaxed_bare_face": "each element's outermost atom lies at a depth of 0.0 Å for O, 0.5 Å for Bi and 0.7 Å for La", "bare_work_function_eV": 3.6}, "film": {"formula": "TiB2", "space_group": "P6/mmm", "lattice_lengths_A": [3.026, 3.026, 3.219], "face": "(10-12)", "cells_in_the_ending": 1, "outer_planes_before_relaxing": "Ti, B at 0.5 Å, B at 0.9 Å, Ti at 1.4 Å", "on_the_relaxed_bare_face": "each element's outermost atom lies at a depth of 0.0 Å for Ti and 0.4 Å for B", "note": "The lattice lengths are the unstrained crystal's, and the bare levels the strained film's.", "bare_work_function_eV": 3.44}, "fit": "6 cells of TiB₂(10-12) on 3 of La₂BiO₂(103), with [02-2-1] along [3-3-1], in 113.5 Å² and 204 atoms; the film is strained by +2.7% and −1.1% in the plane and +0.0% along its normal", "values": {"work_of_separation_J_per_m2": 2.05, "shortest_distance_across_A": 1.93, "contact_potential_eV": -0.16}, "standard_errors": {}, "definitions": {"work_of_separation_J_per_m2": "The energy to part the interface into two relaxed slabs, with the film still strained.", "shortest_distance_across_A": "The shortest distance between an atom of the substrate and one of the film.", "contact_potential_eV": "The film's work function less the substrate's, on the bare faces that join."}, "search": ["the learned potential PET-MAD, with D3's dispersion, relaxed 32 placings of 2 pairs of endings, and has a work of separation of 2.23 J/m² for this one", "La₂BiO₂ ends, before relaxing and in one cell of its face, in O, La₂Bi at 0.8 Å, O at 1.5 Å", "TiB₂ ends, before relaxing and in one cell of its face, in Ti, B at 0.5 Å, B at 0.9 Å, Ti at 1.4 Å"], "other_endings": ["in the same DFT with TiB₂ ending in B, B at 0.5 Å, Ti at 0.9 Å, B at 1.4 Å, which ranks 0.51 J/m² behind: contact potential +1.55 eV and work of separation 1.54 J/m², with a bare work function of 5.14 eV for TiB₂ and B–O nearest across (its joined cell's furthest atom, of O, moved 1.78 Å; less sure, for a rearranged joined cell and the start of a reaction or of mixing)"], "bonding": "shortest distance across 1.93 Å (Ti–O, the film's atom first); contacts within 1.17 times their covalent radii and 0.7 Å of both atoms' shortest: Ti–O 5.3 per nm² at 1.93–2.61 Å, B–Bi 0.9 per nm² at 2.56 Å, Ti–Bi 4.4 per nm² at 2.87–3.02 Å, B–La 8.8 per nm² at 3.06–3.40 Å, Ti–La 4.4 per nm² at 3.20–3.63 Å", "structure": {"cell_A": [[-6.087, -9.325, 0.0], [6.087, -9.325, 0.0], [0.0, 0.0, 35.84]], "symbols": "O La Bi La O O La Bi La O O La Bi La O O La Bi La O O La Bi La O O La Bi La O O La Bi La O O La Bi La O O La Bi La O O La Bi La O O La Bi La O O La Bi La O B B Ti B B Ti B B Ti B B Ti B B Ti B B Ti B B Ti B B Ti B B Ti B B Ti B B Ti B B Ti B B Ti B B Ti B B Ti B B Ti B B Ti B B Ti B B Ti B B Ti B B Ti B B Ti B B Ti B B Ti B B Ti B B Ti B B Ti B B Ti B B Ti B B Ti B B Ti B B Ti B B Ti B B Ti B B Ti B B Ti B B Ti B B Ti B B Ti B B Ti B B Ti B B Ti B B Ti B B Ti B B Ti B B Ti B B Ti B B Ti", "substrate_atoms": 60, "positions_from_the_learned_potential_A": [[-2.03, -5.55, 6.63], [-2.04, -7.72, 7.51], [4.05, -10.98, 7.7], [-0.01, -4.61, 7.28], [-0.0, -6.81, 8.16], [-2.03, -7.93, 9.78], [-0.0, -0.88, 10.54], [-2.03, -3.84, 10.27], [-0.01, -7.03, 10.6], [4.06, -9.25, 11.32], [-0.01, -1.32, 12.85], [-0.12, -3.6, 13.52], [-1.76, -6.72, 13.6], [4.07, -9.62, 13.69], [4.09, -11.88, 14.41], [-0.23, -4.28, 15.96], [-0.4, -6.52, 16.85], [-2.62, -9.88, 17.38], [4.09, -12.31, 16.8], [-3.55, -6.5, 18.3], [2.02, -5.55, 6.63], [2.02, -7.72, 7.51], [-4.07, -10.98, 7.7], [-2.03, -13.94, 7.28], [4.05, -6.81, 8.16], [2.03, -7.93, 9.78], [-2.03, -10.21, 10.54], [2.02, -3.84, 10.27], [4.05, -7.03, 10.6], [-4.06, -9.25, 11.32], [-2.01, -10.72, 12.86], [-1.98, -13.03, 13.48], [1.7, -6.61, 13.65], [-4.05, -9.82, 13.6], [-4.08, -12.14, 14.24], [-2.01, -13.65, 15.88], [-1.82, -15.81, 17.06], [2.03, -9.52, 16.74], [1.97, -3.6, 16.38], [1.82, -5.94, 17.51], [-0.0, -14.88, 6.63], [-0.01, -17.04, 7.51], [-0.01, -10.98, 7.7], [2.02, -13.94, 7.28], [-4.06, -6.81, 8.16], [-0.0, -17.26, 9.78], [2.02, -10.21, 10.54], [-0.01, -13.16, 10.27], [-4.06, -7.03, 10.6], [-0.0, -9.25, 11.32], [2.04, -10.6, 12.89], [2.1, -12.84, 13.56], [-0.11, -15.94, 13.44], [0.0, -9.74, 13.64], [0.0, -12.04, 14.33], [2.22, -13.42, 15.83], [-4.12, -6.41, 15.96], [-5.73, -9.51, 16.63], [-0.11, -12.53, 16.62], [0.3, -14.75, 17.17], [3.23, -11.11, 29.21], [2.47, -12.67, 28.93], [-1.43, -3.34, 28.52], [0.93, -3.34, 28.11], [0.19, -4.9, 27.68], [2.45, -14.22, 27.12], [4.8, -11.11, 26.7], [-2.03, -3.34, 26.24], [0.27, -3.34, 25.8], [2.57, -12.67, 25.32], [1.84, -14.22, 24.87], [-1.93, -4.9, 24.42], [0.37, -1.79, 23.96], [-0.36, -3.35, 23.51], [1.94, -12.68, 23.05], [-1.84, -3.35, 22.58], [-2.58, -4.91, 22.13], [-0.27, -4.9, 21.67], [2.04, -11.13, 21.23], [1.3, -3.32, 20.76], [3.62, -12.67, 20.35], [-0.22, -3.34, 19.74], [-0.9, -4.9, 19.38], [1.42, -4.97, 19.13], [3.23, -8.0, 29.21], [2.47, -9.56, 28.93], [4.66, -9.56, 28.52], [-5.16, -9.56, 28.11], [0.19, -1.79, 27.68], [2.45, -11.12, 27.12], [4.8, -8.01, 26.7], [4.05, -9.56, 26.24], [-5.82, -9.56, 25.8], [2.57, -9.56, 25.32], [1.84, -11.11, 24.87], [4.15, -11.11, 24.42], [0.37, -17.33, 23.97], [5.73, -9.56, 23.52], [1.94, -9.57, 23.06], [4.25, -9.57, 22.61], [3.51, -11.12, 22.16], [-0.27, -1.79, 21.7], [2.04, -8.01, 21.25], [-4.81, -9.55, 20.76], [3.61, -9.56, 20.38], [5.82, -9.56, 19.83], [-0.97, -1.79, 19.49], [-4.79, -11.06, 19.04], [-2.85, -14.22, 29.21], [2.47, -6.45, 28.93], [-1.43, -15.78, 28.52], [0.93, -15.78, 28.11], [0.19, -17.33, 27.68], [2.45, -8.01, 27.12], [-1.29, -14.22, 26.7], [4.05, -6.45, 26.24], [0.27, -15.78, 25.8], [2.57, -6.45, 25.32], [1.84, -8.01, 24.87], [4.15, -8.01, 24.42], [0.37, -14.22, 23.96], [-0.36, -15.78, 23.53], [1.94, -6.45, 23.07], [-1.84, -15.77, 22.63], [3.51, -8.01, 22.19], [-0.27, -17.33, 21.72], [2.04, -4.88, 21.28], [1.26, -15.79, 20.81], [3.62, -6.45, 20.46], [-0.26, -15.79, 19.83], [5.11, -8.0, 19.51], [-4.76, -8.0, 19.03], [-2.85, -11.11, 29.21], [-3.61, -12.67, 28.93], [-1.43, -12.67, 28.52], [0.93, -12.67, 28.11], [0.19, -14.22, 27.68], [2.45, -4.9, 27.12], [-1.29, -11.11, 26.7], [-2.03, -12.67, 26.24], [0.27, -12.67, 25.8], [-3.51, -12.67, 25.32], [1.84, -4.9, 24.87], [-1.93, -14.22, 24.42], [0.37, -11.11, 23.96], [-0.36, -12.66, 23.51], [1.94, -3.33, 23.06], [-1.83, -12.66, 22.59], [-2.58, -14.21, 22.19], [-0.27, -14.22, 21.7], [-4.04, -11.1, 21.2], [1.3, -12.69, 20.74], [-2.47, -12.67, 20.33], [-0.22, -12.67, 19.72], [-1.02, -14.23, 19.53], [1.28, -14.38, 18.97], [-2.85, -8.0, 29.21], [-3.61, -9.56, 28.93], [-1.43, -9.56, 28.52], [0.93, -9.56, 28.11], [0.19, -11.11, 27.68], [-3.64, -11.12, 27.12], [-1.29, -8.01, 26.7], [-2.03, -9.56, 26.24], [0.27, -9.56, 25.8], [-3.51, -9.56, 25.32], [-4.25, -11.11, 24.87], [-1.93, -11.11, 24.42], [0.37, -8.0, 23.96], [-0.36, -9.56, 23.51], [-4.14, -9.56, 23.05], [-1.83, -9.55, 22.58], [-2.57, -11.1, 22.14], [-0.26, -11.12, 21.68], [-4.04, -8.0, 21.19], [1.31, -9.56, 20.78], [-2.45, -9.55, 20.32], [-0.17, -9.54, 19.8], [-0.87, -11.09, 19.4], [1.4, -11.09, 19.09], [-2.85, -4.9, 29.21], [-3.61, -6.45, 28.93], [-1.43, -6.45, 28.52], [0.93, -6.45, 28.11], [0.19, -8.01, 27.68], [-3.64, -8.01, 27.12], [-1.29, -4.9, 26.7], [-2.03, -6.45, 26.24], [0.27, -6.45, 25.8], [-3.51, -6.45, 25.32], [-4.25, -8.01, 24.87], [-1.93, -8.01, 24.42], [0.37, -4.9, 23.96], [-0.37, -6.45, 23.51], [-4.14, -6.45, 23.05], [-1.84, -6.45, 22.58], [-2.57, -8.0, 22.12], [-0.26, -8.0, 21.69], [2.04, -14.24, 21.18], [1.31, -6.45, 20.81], [-2.49, -6.46, 20.2], [-0.21, -6.45, 19.8], [-0.84, -8.0, 19.44], [1.42, -7.95, 19.06]], "relaxed_positions_A": [[-2.03, -5.55, 6.63], [-2.04, -7.72, 7.51], [4.05, -10.98, 7.7], [-0.01, -4.61, 7.28], [-0.0, -6.81, 8.16], [-2.03, -7.93, 9.78], [-0.0, -0.88, 10.54], [-2.03, -3.84, 10.27], [-0.01, -7.03, 10.6], [4.06, -9.25, 11.32], [-0.02, -1.34, 12.85], [-0.13, -3.64, 13.5], [-1.96, -6.7, 13.53], [4.07, -9.62, 13.68], [4.09, -11.89, 14.42], [-0.25, -4.28, 15.93], [-0.34, -6.49, 16.76], [-2.5, -10.14, 17.62], [4.1, -12.23, 16.82], [-3.63, -6.46, 18.33], [2.02, -5.55, 6.63], [2.02, -7.72, 7.51], [-4.07, -10.98, 7.7], [-2.03, -13.94, 7.28], [4.05, -6.81, 8.16], [2.03, -7.93, 9.78], [-2.03, -10.21, 10.54], [2.02, -3.84, 10.27], [4.05, -7.03, 10.6], [-4.06, -9.25, 11.32], [-2.02, -10.69, 12.88], [-1.99, -13.01, 13.47], [1.96, -6.58, 13.59], [-4.07, -9.8, 13.6], [-4.09, -12.13, 14.24], [-2.05, -13.62, 15.88], [-1.87, -15.78, 16.98], [1.93, -9.43, 16.73], [1.94, -3.53, 16.38], [1.8, -5.84, 17.55], [-0.0, -14.88, 6.63], [-0.01, -17.04, 7.51], [-0.01, -10.98, 7.7], [2.02, -13.94, 7.28], [-4.06, -6.81, 8.16], [-0.0, -17.26, 9.78], [2.02, -10.21, 10.54], [-0.01, -13.16, 10.27], [-4.06, -7.03, 10.6], [-0.0, -9.25, 11.32], [2.04, -10.6, 12.89], [2.09, -12.85, 13.59], [-0.07, -15.89, 13.41], [0.01, -9.7, 13.64], [-0.01, -12.02, 14.35], [2.22, -13.38, 15.9], [-4.15, -6.41, 16.04], [-5.72, -9.42, 16.6], [-0.09, -12.52, 16.64], [0.23, -14.76, 17.17], [3.19, -11.02, 29.26], [2.43, -12.58, 28.98], [-1.47, -3.25, 28.57], [0.89, -3.25, 28.16], [0.15, -4.8, 27.73], [2.41, -14.13, 27.18], [4.76, -11.02, 26.75], [-2.08, -3.25, 26.3], [0.22, -3.25, 25.85], [2.53, -12.58, 25.38], [1.8, -14.13, 24.93], [-1.98, -4.81, 24.48], [0.32, -1.7, 24.01], [-0.42, -3.26, 23.56], [1.88, -12.58, 23.08], [-1.89, -3.26, 22.64], [-2.63, -4.82, 22.17], [-0.34, -4.81, 21.71], [1.98, -11.04, 21.26], [1.24, -3.23, 20.78], [3.55, -12.59, 20.39], [-0.29, -3.25, 19.75], [-0.97, -4.81, 19.4], [1.31, -4.9, 19.17], [3.19, -7.91, 29.26], [2.43, -9.47, 28.98], [4.62, -9.47, 28.57], [-5.2, -9.47, 28.16], [0.15, -1.7, 27.73], [2.41, -11.02, 27.18], [4.76, -7.91, 26.75], [4.01, -9.47, 26.3], [-5.86, -9.47, 25.85], [2.53, -9.47, 25.38], [1.8, -11.02, 24.93], [4.11, -11.02, 24.48], [0.32, -17.24, 24.02], [5.67, -9.47, 23.58], [1.89, -9.48, 23.1], [4.19, -9.48, 22.67], [3.46, -11.03, 22.2], [-0.33, -1.7, 21.75], [1.98, -7.91, 21.29], [-4.87, -9.46, 20.81], [3.55, -9.47, 20.43], [5.75, -9.46, 19.88], [-1.03, -1.7, 19.54], [-4.89, -10.93, 19.08], [-2.9, -14.13, 29.26], [2.43, -6.36, 28.98], [-1.47, -15.68, 28.57], [0.89, -15.68, 28.16], [0.15, -17.24, 27.73], [2.41, -7.91, 27.18], [-1.33, -14.13, 26.75], [4.01, -6.36, 26.3], [0.22, -15.68, 25.85], [2.53, -6.36, 25.38], [1.8, -7.91, 24.93], [4.11, -7.91, 24.48], [0.32, -14.13, 24.01], [-0.42, -15.68, 23.58], [1.88, -6.35, 23.11], [-1.9, -15.68, 22.68], [3.45, -7.92, 22.23], [-0.34, -17.24, 21.78], [1.98, -4.79, 21.29], [1.19, -15.69, 20.86], [3.56, -6.36, 20.5], [-0.34, -15.7, 19.91], [5.05, -7.9, 19.57], [-4.85, -7.92, 19.08], [-2.9, -11.02, 29.26], [-3.66, -12.58, 28.98], [-1.47, -12.58, 28.57], [0.89, -12.58, 28.16], [0.15, -14.13, 27.73], [2.41, -4.81, 27.18], [-1.33, -11.02, 26.75], [-2.08, -12.58, 26.3], [0.22, -12.58, 25.85], [-3.56, -12.58, 25.38], [1.8, -4.81, 24.93], [-1.98, -14.13, 24.48], [0.32, -11.02, 24.01], [-0.42, -12.57, 23.56], [1.89, -3.24, 23.09], [-1.89, -12.56, 22.64], [-2.63, -14.11, 22.23], [-0.33, -14.13, 21.76], [-4.11, -11.01, 21.24], [1.24, -12.6, 20.77], [-2.53, -12.58, 20.39], [-0.27, -12.59, 19.76], [-1.06, -14.14, 19.56], [1.23, -14.31, 19.03], [-2.9, -7.91, 29.26], [-3.66, -9.47, 28.98], [-1.47, -9.47, 28.57], [0.89, -9.47, 28.16], [0.15, -11.02, 27.73], [-3.68, -11.02, 27.18], [-1.33, -7.91, 26.75], [-2.08, -9.47, 26.3], [0.22, -9.47, 25.85], [-3.56, -9.47, 25.38], [-4.29, -11.02, 24.93], [-1.98, -11.02, 24.48], [0.32, -7.91, 24.01], [-0.42, -9.47, 23.56], [-4.2, -9.46, 23.09], [-1.89, -9.46, 22.64], [-2.63, -11.01, 22.18], [-0.33, -11.02, 21.71], [-4.11, -7.91, 21.24], [1.26, -9.47, 20.82], [-2.53, -9.44, 20.4], [-0.22, -9.45, 19.86], [-0.91, -11.0, 19.43], [1.33, -10.99, 19.11], [-2.9, -4.8, 29.26], [-3.66, -6.36, 28.98], [-1.47, -6.36, 28.57], [0.89, -6.36, 28.16], [0.15, -7.91, 27.73], [-3.68, -7.91, 27.18], [-1.33, -4.8, 26.75], [-2.08, -6.36, 26.3], [0.22, -6.36, 25.85], [-3.56, -6.36, 25.38], [-4.29, -7.91, 24.93], [-1.98, -7.91, 24.48], [0.32, -4.81, 24.01], [-0.42, -6.36, 23.56], [-4.2, -6.36, 23.1], [-1.9, -6.36, 22.62], [-2.63, -7.91, 22.18], [-0.33, -7.91, 21.73], [1.98, -14.15, 21.23], [1.24, -6.36, 20.84], [-2.58, -6.37, 20.26], [-0.29, -6.36, 19.81], [-0.91, -7.92, 19.47], [1.34, -7.88, 19.11]], "largest_force_eV_per_A": 0.057}, "notes_on_the_results": {"warnings": ["The joined cell has rearranged, moving an atom of O in La₂BiO₂ by 2.2 Å, and another search could end elsewhere.", "The crystals have begun to react or mix, and the values include that. These atoms have lost at least half of their shortest bonds to their own crystal, and are bonded to the other: 1 O of La₂BiO₂ (from La to Ti)."]}, "run_times": ["structure search with the learned potential PET-MAD and D3 (204 atoms): 336 s on 16 vCPUs (Intel Xeon).", "r²SCAN+rVV10 relaxation of a slab in our DFT code, 5 runs (60 to 204 atoms): 128 to 1,374 s each on 16 vCPUs (AMD EPYC, Intel Xeon).", "r²SCAN+rVV10 single point of a slab in our DFT code, 2 runs (204 atoms): 310 to 314 s each on 60 vCPUs (AMD EPYC, Intel Xeon).", "r²SCAN+rVV10 single point of a slab in our DFT code, 3 runs (60 to 144 atoms): 187 to 261 s each on 16 vCPUs (Intel Xeon)."]}